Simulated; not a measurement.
{"formula": "GdPd", "space_group": "Cmcm", "property": "relaxed structure and ground state", "method": {"name": "AM05", "program": "VASP 6.6.1", "in_general": "The crystal is relaxed with density functional theory in VASP, a plane-wave PAW code, using AM05, a GGA functional, with spin. DFT starts from a learned potential's guess (PET-MAD or PET-OMat) where that lies near the starting structure, and from the starting structure too where the guess goes far. A few collinear magnetic orders are tried wherever a moment survives, and the relaxation keeps the starting symmetry unless such an order lowers it. All this is at 0 K, for perfectly ordered crystals, without zero-point energy, spin–orbit coupling, a Hubbard U or long-range dispersion forces. VASP gives the energies, forces and stresses, and our own optimiser moves the atoms and the cell, with the stress corrected for the finite cutoff."}, "caution": "Some of these results are doubtful; see the notes after them.", "structure": {"cell": {"a": 3.715, "b": 10.535, "c": 4.515}, "sites": [["Gd", "4c", 0, 0.1376, 0.25], ["Pd", "4c", 0, 0.4149, 0.25]], "relaxed_in": "AM05", "starting_structure": "a measured one from the Crystallography Open Database", "before_relaxation": {"space_group": "Cmcm", "cell": {"a": 3.736, "b": 10.55, "c": 4.548}, "sites": [["Gd", "4c", 0, 0.14, 0.25], ["Pd", "4c", 0, 0.415, 0.25]]}}, "values": {"volume_Å3_per_atom": 22.09, "density_g_per_cm3": 9.91, "formation_energy_eV_per_atom": -0.825, "band_gap_eV": 0.0, "magnetic_order": "antiferromagnetic", "net_spin_moment_μB_per_formula_unit": 0.0, "largest_atomic_spin_moment_μB": 6.96}, "measured": ["Measured at an unlisted temperature: a = 3.736 Å, b = 10.550 Å and c = 4.548 Å (Comptes Rendus Hebdomadaires des Seances de l'Academie des Sciences, Serie B 266, 1483, 1968; COD 1522695). The relaxed volume is 1.4% smaller. In the measured cell, the relaxed fractional coordinates put every atom within 0.03 Å of its measured place."], "notes_on_the_results": {"notes": ["Relaxed GdPd: space group Cmcm, 4 atoms in the primitive cell, 22.09 Å³ per atom, 9.91 g/cm³", "Neighbours: Gd has 7 Pd (1 at 2.92, 4 at 2.98 and 2 at 2.99 Å) and 8 Gd (2 at 3.67, 2 at 3.72 and 4 at 3.76 Å). Pd has 2 Pd at 2.88 Å and 7 Gd (1 at 2.92, 4 at 2.98 and 2 at 2.99 Å).", "Formation energy: −0.825 eV per atom, from hcp Gd (space group P6_3/mmc, antiferromagnetic in AM05, unlike the real metal) and fcc Pd (space group Fm-3m).", "Magnetism: undecided, since the lowest states are too close to rank with confidence. One has a net moment of 7.2 μB per formula unit, and the results here are for another, which is antiferromagnetic, with no net moment. Spins are opposed in all of the Gd–Gd pairs at 3.67 Å and in all at 3.72 Å. The spins form (110) layers 1.0 to 2.5 Å apart, two up and two down. The moments within atomic spheres, whose radii are about 0.4 of each atom's shortest bond and so grow with it, are Gd ±6.96 μB.", "This is the lowest state found from nine collinear starts. On the structure relaxed from parallel spins, rougher runs with fewer k-points give the states these energies in meV per Gd, by the share of Gd–Gd pairs that are opposed: this order (all at 3.68 Å, all at 3.71 Å, half at 3.77 Å and half at 5.59 Å), −2.4; all at 3.68 Å, none at 3.71 Å, all at 3.77 Å and none at 5.59 Å, −0.6; half at 3.68 Å, all at 3.71 Å, half at 3.77 Å and half at 5.59 Å, −0.5; parallel, 0. With each relaxed and with the full k-points, this state lies 4.1 meV per Gd below parallel spins. The list leaves out further states, from +0.2 up.", "This order strains the crystal by up to 0.2%, which is averaged out in the structure above.", "Band gap (AM05): none, so it is a metal. The density of states at the Fermi level, averaged over about 0.1 eV, is 0.73 per eV per atom."]}, "run_times": {"this_calculation": ["VASP, AM05 single point, 14 runs (spin-polarised): from 35 s (4 atoms, 240 k-points, light settings) to 18 min (8 atoms, 672 k-points) on 16 vCPUs, summing to 44 min.", "The learned potential PET-OMat, finite-difference Hessian to precondition DFT's relaxation, 3 runs: from 9 s to 13 s (both of those: 4 atoms) on 4 vCPUs (Intel Xeon), summing to 32 s.", "VASP, AM05 relaxation, 4 runs (spin-polarised): from 2.3 min (4 atoms, 216 k-points, 3 steps) to 58 min (8 atoms, 672 k-points, 3 steps) on 16 vCPUs, summing to 82 min.", "VASP, AM05 single point with band energies (8 atoms, 672 k-points, bands at 176 k-points, spin-polarised): 22 min on 16 vCPUs (Intel Xeon).", "Together these used 39 vCPU-hours."]}}